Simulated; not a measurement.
{"formula": "Cs3NaZn2Cl8", "space_group": "P-3m1", "property": "band gap", "method": {"name": "HSE06, without phonons or spin–orbit coupling, but for the values that name the coupling", "program": "dft"}, "structure": {"cell": {"a": 7.221, "c": 9.43}, "sites": [["Cs", "1a", 0, 0, 0], ["Cs", "2d", "1/3", "2/3", 0.368], ["Na", "1b", 0, 0, 0.5], ["Zn", "2d", "1/3", "2/3", 0.7844], ["Cl", "2d", "1/3", "2/3", 0.0176], ["Cl", "6i", 0.1672, 0.8328, 0.6852]], "relaxed_in": "r²SCAN+rVV10", "starting_structure": "a calculated one from the Alexandria database"}, "values": {"band_gap_eV": 6.11, "gap_type": "direct", "valence_top_at": "Γ", "conduction_bottom_at": "Γ", "least_direct_gap_eV": 6.11, "band_gap_with_spin_orbit_eV": 6.07}, "ground_state": {"method": "r²SCAN+rVV10", "program": "dft", "energy_above_hull_meV_per_atom": 9, "band_gap_eV": 5.27, "magnetic_order": "none"}, "notes_on_the_results": {"notes": ["The gap with spin–orbit coupling is HSE06's, less the 0.04 eV that the coupling takes from the gap in r²SCAN on this structure."], "on_the_method": {"known_error": "In our tests on 19 halides to which it gave over 6 eV, HSE06 was 2 eV narrower than the measured gap on average."}}, "run_times": {"this_property": ["HSE06 single point with band energies (14 atoms, 18 k-points, bands at 2 k-points): 17 s on 16 vCPUs (AMD EPYC).", "r²SCAN single point, 2 runs (14 atoms): 5 s (36 k-points) and 7 s (100 k-points) on 4 vCPUs (AMD EPYC).", "r²SCAN single point with band energies, 2 runs (14 atoms, 36 k-points): 5 s (bands at 3 k-points) and 9 s (bands at 24 k-points) on 4 vCPUs (AMD EPYC).", "r²SCAN+SOC single point with band energies (14 atoms, 36 k-points, with a search for the band edges over many further k-points): 15 s on 16 vCPUs (Intel Xeon).", "Together these used 10 vCPU-minutes.", "Of these, the runs added for a study of the band edges with spin–orbit coupling (methods run: r²SCAN, r²SCAN+SOC) used 5.7 vCPU-minutes.", "A calculation may also rest on runs that weren't added for it."]}}